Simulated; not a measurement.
{"formula": "Sr3Fe2CmO8", "space_group": "Amm2", "property": "altermagnetism and spin splitting", "method": {"name": "r²SCAN+U (U = 2.5 eV on Fe)", "program": "dft", "known_error": "Its classing of a given order agreed with a second analysis for all 137 antiferromagnets in our tests, so it is as sure as the calculated order and structure."}, "notes": ["These values belong to the calculated collinear order, which may well not be the real one, and another order would have others.", "The values leave out spin–orbit coupling.", "The remaining notes are on the crystal's structure and ground state.", "Nearly all the compounds of Cm from which the hull is built are copies of like elements' compounds, so a missing competing phase is likelier than usual.", "In our tests on oxides, the gap in r²SCAN with a U missed measured ones by 0.5 eV on average, and was about as often too wide as too narrow.", "r²SCAN+U can choose the wrong magnetic order, or give one to a crystal that really has none."], "caution": "The crystal's structure or ground state is in some doubt; see the notes after the results.", "structure": {"cell": {"a": 5.406, "b": 5.396, "c": 12.675}, "sites": [["Sr", "2a", 0, 0, 0], ["Sr", "2a", 0, 0, 0.2911], ["Sr", "2b", 0.5, 0, 0.5], ["Fe", "2a", 0, 0, 0.6421], ["Fe", "2b", 0.5, 0, 0.1487], ["Cm", "2b", 0.5, 0, 0.786], ["O", "2a", 0, 0, 0.4875], ["O", "2a", 0, 0, 0.8045], ["O", "2b", 0.5, 0, 0.3099], ["O", "2b", 0.5, 0, 0.9641], ["O", "8f", 0.2586, 0.2519, 0.6481]], "relaxed_in": "r²SCAN+U (U = 2.5 eV on Fe)", "starting_structure": "a guess, made by putting other elements into another crystal's structure, with its cell estimated from like compounds, by learned potentials and a fit to DFT's volumes"}, "values": {"is_altermagnet": false, "largest_spin_moment_within_a_sphere_μB": 6.31}, "ground_state": {"method": "r²SCAN+U", "program": "dft", "energy_above_hull_meV_per_atom": 18, "magnetic_order": "antiferromagnetic", "kind_of_order_is_decided_in_this_method": false}, "notes_on_the_results": {"notes": ["In the calculated order, spins are opposed in all of the Cm–Fe2 pairs at 3.21 Å and in all of the Cm–Fe1 pairs at 3.26 Å. An element's sites are numbered as they come in the structure. The real crystal's pattern can be another.", "It isn't an altermagnet, since a translation takes one spin's atoms to the other's, which makes the two spins' bands the same at every k-point. None of the orders that were searched is one.", "The remaining notes are on the crystal's structure and ground state.", "The magnetic order is undecided, since the lowest states are too close to rank with confidence."]}}